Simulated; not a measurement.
{"formula": "AgCd2GaS4", "space_group": "I-42m", "property": "point defect", "of": {"defect": "Ni on Ga's site"}, "method": {"name": "HSE06 supercell at one k-point, with the atoms held where r²SCAN left them after a search in PBEsol, and corrected for its size", "program": "VASP 6.6.1, with our DFT code for the band gap and the permittivities, and pydefect 0.10.1 for the correction", "known_error": "Twelve levels of V to Ni in five semiconductors, none an oxide or halide, lay 0.2 eV too near the valence band on average and up to 0.75."}, "notes": ["Charges from +3 to −3 were calculated, in a supercell of 48 atoms whose images lie 10.7 Å apart. There, at one mean-value k-point, away from Γ, VASP relaxed 33 defect structures with PBEsol, and then, with r²SCAN, the best at each charge that the defect held. A relaxation stops, often at its first step in the second functional, once it is predicted to gain under 4 meV more in the first or 8 meV in the second, and that gain is counted. One that runs out of steps may have up to 50 meV left. The size correction (after Kumagai and Oba) uses a static permittivity of 9.0 to 9.2 by axis.", "VASP then ran HSE06 on five of the defect's structures and on the perfect cell, with the atoms held. Those are the states that were stable in r²SCAN or might become so, with any other spin that lay lowest in PBEsol but that neither of the two could hold, and the hybrid hasn't tested any other charge. The valence-band top is the perfect cell's highest level, moved by r²SCAN's step from its k-point to the true top, and the gap of 2.1 eV is HSE06's by our DFT code.", "Where Ni has a partly filled d or f shell, its levels are less sure, since its structures and spins come from semilocal functionals, and a hybrid too can misplace such a shell.", "Only the nearest neighbours are listed, so longer bonds may be left out.", "The remaining notes are on the crystal's structure and ground state.", "r²SCAN puts Cu's and Ag's filled d levels too high, so such a compound's gap is typically 0.6 to 1.1 eV too narrow, and can close."], "caution": "Some of these results are doubtful; see the notes after them.", "values": {"host_band_gap_eV": 2.1, "stable_charges": [0, -1], "transition_levels": [{"charges": "0/-1", "above_valence_band_eV": 0.68, "below_conduction_band_eV": 1.42}]}, "structure": {"cell": {"a": 5.829, "c": 11.036}, "sites": [["Ag", "2a", 0, 0, 0], ["Cd", "4d", 0, 0.5, 0.25], ["Ga", "2b", 0, 0, 0.5], ["S", "8i", 0.2292, 0.2292, 0.3834]], "relaxed_in": "r²SCAN", "starting_structure": "a calculated one from the Alexandria database"}, "ground_state": {"method": "r²SCAN", "program": "our DFT code", "energy_above_hull_meV_per_atom": 1, "magnetic_order": "none"}, "notes_on_the_results": {"notes": ["As the Fermi level rises through the gap, the defect's charge goes from 0 to −1. (0/−1) lies 0.68 eV above the valence-band top and 1.42 eV below the conduction-band bottom. No positive state was found to be stable in the gap (though the crossing (+1/0) lies only 0.11 eV inside the valence band).", "Counting from the valence-band top, the study from r²SCAN's energies, in the same gap, has (0/−1) at 1.13 eV.", "At a charge of −1, with two unpaired electrons and 86% of the atoms' spin on one Ni, it has 4 S at 2.26 Å, where Ga had 4 S at 2.29 Å. At a charge of 0, with three unpaired electrons and 64% of the atoms' spin on one Ni, it has 4 S at 2.22 Å, where Ga had 4 S at 2.29 Å.", "Another form of this crystal is 2 meV per atom lower, so this one may be unstable to a distortion that this supercell can't hold."]}, "run_times": {"this_property": ["Our DFT code, r²SCAN single point (8 atoms, 75 k-points): 6 s on 4 vCPUs (AMD EPYC).", "Our DFT code, HSE06 single point with band energies (8 atoms, 75 k-points, bands at 2 k-points): 48 s on 16 vCPUs (AMD EPYC).", "Our DFT code, r²SCAN single point with band energies (8 atoms, 5×5×5 k-mesh, bands at 4 k-points): 8 s on 4 vCPUs (AMD EPYC).", "Our DFT code, r²SCAN DFPT Γ-point phonons, permittivity and Born charges with their ground state (8 atoms, 147 k-points, further k-points of its own for the field's response): 43 s on 16 vCPUs (AMD EPYC).", "pydefect, finite-size charge corrections, 41 runs: 2 to 3 s each on 4 vCPUs (AMD EPYC), summing to 88 s.", "Its runs, timed or not, include those on the perfect crystal, and the semilocal search for the defect's structures."]}}